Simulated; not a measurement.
{"formula": "Cr2Fe3Rh4", "space_group": "C2/m", "property": "orbital make-up of the electronic states", "method": {"name": "r²SCAN, with Löwdin's projections of the states", "program": "our DFT code", "known_error": "In our tests on 61 crystals, our DFT code and VASP agreed within 0.05 eV on a centre and 1 point on a share nine times in ten, but another choice of orbitals often changes a share by 10 to 60% of itself, and typically moves a centre by 0.1 eV, or by 0.3 for an early metal's d and 0.7 for a metal's p."}, "notes": ["Our DFT code projects the states on free atoms' orbitals, made orthogonal by Löwdin's method, and our own script averages over energy, so counts and shares are approximate.", "A shell's centre is the mean energy of the middle 80% of its filled states, over all its element's atoms, and its marks are the means around their 10% and 90% points. Its count includes its share of the bonds, so a formally empty shell has one too.", "Energies are from the Fermi level, and states are counted down to −12 eV, or −17 for Cr 3d. A shell may have gaps between its marks, so its centre is a mean and needn't be a level. Weight in a distant band can pull a mark far out, and the centre too.", "Densities of states are of both spins, and are converged to about 5%, except beside narrow peaks and in dips. Those at the Fermi level are averaged over about 0.1 eV, so beside a steep edge they take in its tail.", "The rest of the states lies in shells that aren't named, such as most elements' outer s, or in no orbital, as between the atoms. Most metals' empty p shells aren't projected on, so their neighbours' counts and shares take in part of that weight.", "The remaining notes are on the crystal's structure and ground state.", "r²SCAN puts the magnetic metals Cr, Fe and Co too low in energy beside many of their compounds, so one that has been made can seem unstable, most of all where that element is among its competing phases.", "r²SCAN can give a metal moments that are too large, or that the real one lacks, and can choose the wrong order."], "values": {"filled_shells": {"Cr 3d": {"electrons_per_atom": 4.9, "centre_eV": -2.42, "lower_mark_eV": -4.7, "upper_mark_eV": -0.6}, "Fe 3d": {"electrons_per_atom": 6.6, "centre_eV": -3.27, "lower_mark_eV": -5.1, "upper_mark_eV": -0.9}, "Rh 4d": {"electrons_per_atom": 8.3, "centre_eV": -3.05, "lower_mark_eV": -5.2, "upper_mark_eV": -1.0}}, "states_at_the_fermi_level_per_eV_per_atom": 0.79, "mean_states_per_eV_per_atom_in_ranges_from_the_fermi_level": {"−1.5 to 0 eV": 1.06, "−0.3 to 0 eV": 0.77, "0 to 0.3 eV": 0.89, "0 to 1.5 eV": 1.0}, "shares_at_the_fermi_level_percent": {"Rh 4d": 32, "Fe 3d": 29, "Cr 3d": 25, "the rest": 14}, "states_at_the_fermi_level_per_eV_per_atom_of_its_element": {"Cr 3d": 0.87, "Fe 3d": 0.69, "Rh 4d": 0.57}}, "structure": {"cell": {"a": 8.563, "b": 2.731, "c": 11.08, "beta": 111.83}, "sites": [["Cr", "4i", 0.4435, 0, 0.7752], ["Fe", "2a", 0, 0, 0], ["Fe", "4i", 0.1124, 0, 0.4476], ["Rh", "4i", 0.2243, 0, 0.8906], ["Rh", "4i", 0.3311, 0, 0.3369]], "relaxed_in": "r²SCAN", "starting_structure": "a calculated one from the Alexandria database"}, "ground_state": {"method": "r²SCAN", "program": "our DFT code", "energy_above_hull_meV_per_atom": 149, "magnetic_order": "ferrimagnetic"}, "notes_on_the_results": {"notes": ["Within 1.5 eV of the Fermi level the density of states, per eV and atom and averaged over about 0.1 eV, is highest (1.74) at the lower end of that range. Within 1.5 eV of the Fermi level it is lowest (0.76) at −0.10 eV."]}, "run_times": {"this_property": ["Our DFT code, r²SCAN single point with density of states (9 atoms, 14×14×14 k-mesh, 25×25×25 k-mesh for the density of states, spin-polarised): 16 min on 16 vCPUs (Intel Xeon)."]}}